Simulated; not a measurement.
{"material": "W(110) on NbO(110) (niobium monoxide structure)", "family": "metal films on metallic oxides", "design": {"metal": "W(110)", "substrate": "NbO(110)"}, "interface": "W(110) on NbO(110) (niobium monoxide structure)", "metal_structure": "bcc", "model": "A clean film on a clean face, at 0 K. It is strained to a common cell with at least six of its atoms to a layer, and never to a smaller one or a multiple of that, even where the two lattices match, so it usually meets the face at many different sites. The work of adhesion is the work to part them, or twice the metal's surface energy if that is less. The contact angle follows from it by the Young–Dupré equation.", "method": "r²SCAN+rVV10 with PAW at 450 eV, in the DFT code. The learned potential PET-MAD searched for the face's reconstruction and the film's placing, and DFT relaxed the lowest that it found, with the ceramic's lower half held and the film's outer layers rigid. There is no dipole correction. Each material's crystal and surface energy, and an insulator's band edges, were calculated once beforehand, and aren't among this design's timed runs.", "check_against_measurements": {"summary": "No measurement of wetting was found for these crystals, so the values are unchecked. On insulating oxides and halides, the same method's changes were 0.73 J/m² off, against 0.84 for predicting none.", "properties": {}}, "caution": "Some of these results are doubtful; see the notes after them.", "work_of_adhesion_J_per_m2": 3.72, "work_to_part_J_per_m2": 3.72, "work_to_part_before_sides_relax_J_per_m2": 4.3, "work_to_part_by_PET_MAD_J_per_m2": 3.16, "contact_angle_degrees": 93, "metal_surface_energy_J_per_m2": 3.91, "ceramic_surface_energy_mean_of_both_faces_J_per_m2": 2.82, "first_layer_above_highest_ceramic_atom_angstrom": 1.82, "first_layer_to_nearest_ceramic_atom": {"W–Nb": {"least_angstrom": 2.46, "mean_angstrom": 2.93}, "W–O": {"least_angstrom": 2.05, "mean_angstrom": 2.83}}, "in_the_top_angstrom_of_a_cell_of_the_bare_face": "1 Nb and 1 O", "area_angstrom2": 100.2, "film_principal_strains": [0.055, -0.0401], "angle_as_laid_between_film_shortest_in_plane_bond_and_face_shortest_repeat_degrees": 49.7, "k_mesh": [3, 3, 1], "crystals": ["NbO is indexed in Pm-3m, with a = 4.208 Å, as DFT relaxed it. It started from the Crystallography Open Database's entry 1010410, which PET-MAD relaxed first."], "structure_relaxed_by_PET_MAD": {"cell_angstrom": [[-5.952, 8.417, 0.0], [-5.952, -8.417, 0.0], [0.0, 0.0, 27.115]], "elements": ["Nb", "Nb", "Nb", "Nb", "Nb", "Nb", "Nb", "Nb", "O", "O", "O", "O", "O", "O", "O", "O", "Nb", "Nb", "Nb", "Nb", "O", "O", "O", "O", "Nb", "Nb", "Nb", "Nb", "Nb", "Nb", "Nb", "Nb", "O", "O", "O", "O", "O", "O", "O", "O", "Nb", "Nb", "Nb", "Nb", "O", "O", "O", "O", "Nb", "Nb", "Nb", "Nb", "Nb", "Nb", "Nb", "Nb", "O", "O", "O", "O", "O", "O", "O", "O", "Nb", "Nb", "Nb", "Nb", "O", "O", "O", "O", "W", "W", "W", "W", "W", "W", "W", "W", "W", "W", "W", "W", "W", "W", "W", "W", "W", "W", "W", "W", "W", "W", "W", "W", "W", "W", "W", "W", "W", "W", "W", "W", "W", "W", "W", "W", "W", "W", "W", "W", "W", "W", "W", "W", "W", "W", "W", "W", "W", "W", "W", "W", "W", "W", "W", "W"], "positions_angstrom": [[-4.476, 6.312, 5.609], [-4.476, 2.104, 5.609], [-4.476, -6.314, 5.609], [-4.476, -2.105, 5.609], [-7.428, -2.103, 5.612], [-7.428, -6.312, 5.612], [-7.428, 2.105, 5.612], [-7.428, 6.314, 5.612], [-7.453, -4.209, 5.503], [-1.502, -0.0, 5.503], [-7.453, -0.0, 5.503], [-7.453, 4.208, 5.503], [-4.45, 4.208, 5.5], [-4.45, -0.001, 5.5], [-10.401, -0.001, 5.5], [-4.45, -4.209, 5.5], [-2.976, 4.207, 6.93], [-2.976, -0.001, 6.93], [-8.928, -0.001, 6.93], [-8.928, 4.207, 6.93], [-5.951, -2.105, 7.029], [-5.951, -6.314, 7.029], [-5.951, 2.103, 7.029], [-5.951, 6.312, 7.029], [-7.44, -2.104, 8.488], [-1.488, 2.104, 8.488], [-7.44, 2.104, 8.488], [-1.488, -2.104, 8.488], [-4.464, 6.313, 8.488], [-4.464, 2.104, 8.488], [-4.464, -6.313, 8.488], [-4.464, -2.104, 8.488], [-4.464, 4.208, 8.488], [-4.464, -0.0, 8.488], [-10.416, -0.0, 8.488], [-4.464, -4.208, 8.488], [-7.44, -4.208, 8.488], [-1.488, -0.0, 8.488], [-7.44, 0.0, 8.488], [-7.44, 4.208, 8.488], [-5.962, -4.139, 9.984], [-0.004, -0.075, 9.97], [-5.952, -0.104, 9.969], [-5.949, 4.309, 9.972], [-8.911, -2.109, 9.944], [-2.983, 2.105, 10.013], [-8.858, 2.116, 10.032], [-3.005, -2.116, 9.978], [-10.46, -2.098, 11.397], [-4.394, 2.075, 11.615], [-10.296, 2.116, 11.592], [-4.543, -2.101, 11.613], [-7.431, -2.108, 11.508], [-1.598, 2.099, 11.679], [-7.457, 2.076, 11.783], [-1.444, -2.102, 11.457], [-7.4, -4.209, 11.454], [-1.498, 0.004, 11.4], [-7.368, -0.007, 11.442], [-7.291, 4.187, 11.526], [-4.542, 4.185, 11.463], [-4.551, 0.006, 11.47], [-10.418, 0.014, 11.392], [-4.576, -4.218, 11.503], [-3.019, 4.251, 12.848], [-2.991, -0.191, 12.836], [-8.912, -0.024, 12.809], [-8.907, 4.31, 12.793], [-6.046, -2.161, 13.019], [-5.925, -6.5, 12.8], [-5.843, 1.926, 13.128], [-5.901, 6.633, 12.793], [-13.307, 6.458, 14.701], [-11.113, 4.67, 14.972], [-8.989, 2.775, 14.843], [-12.872, 9.486, 14.776], [-13.66, 3.446, 15.042], [-11.498, 1.642, 14.743], [-9.502, -0.2, 15.192], [-16.177, 2.252, 14.619], [-14.064, 0.56, 15.086], [-12.044, -1.321, 14.717], [-15.821, 5.313, 15.045], [-10.73, 7.648, 14.994], [-14.595, -2.485, 14.871], [-12.427, -4.295, 14.997], [-13.056, 7.973, 17.12], [-10.939, 6.169, 17.136], [-8.801, 4.368, 17.134], [-6.65, 2.554, 17.073], [-13.48, 5.001, 17.158], [-11.306, 3.166, 17.112], [-9.211, 1.385, 17.198], [-16.011, 3.726, 17.139], [-13.872, 1.978, 17.215], [-11.783, 0.165, 17.18], [-9.677, -1.673, 17.244], [-16.455, 0.765, 17.096], [-14.321, -1.05, 17.169], [-12.243, -2.846, 17.109], [-13.26, 6.471, 19.38], [-11.135, 4.667, 19.38], [-9.009, 2.864, 19.38], [-12.835, 9.477, 19.38], [-13.685, 3.465, 19.38], [-11.56, 1.661, 19.38], [-9.434, -0.142, 19.38], [-16.236, 2.262, 19.38], [-14.11, 0.459, 19.38], [-11.985, -1.345, 19.38], [-15.811, 5.268, 19.38], [-10.71, 7.673, 19.38], [-14.536, -2.547, 19.38], [-12.41, -4.351, 19.38], [-13.048, 7.974, 21.615], [-10.922, 6.17, 21.615], [-8.796, 4.367, 21.615], [-6.671, 2.563, 21.615], [-13.473, 4.968, 21.615], [-11.347, 3.164, 21.615], [-9.222, 1.361, 21.615], [-16.023, 3.766, 21.615], [-13.898, 1.962, 21.615], [-11.772, 0.158, 21.615], [-9.647, -1.645, 21.615], [-16.449, 0.76, 21.615], [-14.323, -1.044, 21.615], [-12.197, -2.848, 21.615]]}, "structure_relaxed_by_DFT": {"cell_angstrom": [[-5.952, 8.417, 0.0], [-5.952, -8.417, 0.0], [0.0, 0.0, 27.115]], "elements": ["Nb", "Nb", "Nb", "Nb", "Nb", "Nb", "Nb", "Nb", "O", "O", "O", "O", "O", "O", "O", "O", "Nb", "Nb", "Nb", "Nb", "O", "O", "O", "O", "Nb", "Nb", "Nb", "Nb", "Nb", "Nb", "Nb", "Nb", "O", "O", "O", "O", "O", "O", "O", "O", "Nb", "Nb", "Nb", "Nb", "O", "O", "O", "O", "Nb", "Nb", "Nb", "Nb", "Nb", "Nb", "Nb", "Nb", "O", "O", "O", "O", "O", "O", "O", "O", "Nb", "Nb", "Nb", "Nb", "O", "O", "O", "O", "W", "W", "W", "W", "W", "W", "W", "W", "W", "W", "W", "W", "W", "W", "W", "W", "W", "W", "W", "W", "W", "W", "W", "W", "W", "W", "W", "W", "W", "W", "W", "W", "W", "W", "W", "W", "W", "W", "W", "W", "W", "W", "W", "W", "W", "W", "W", "W", "W", "W", "W", "W", "W", "W", "W", "W"], "positions_angstrom": [[-4.476, 6.312, 5.609], [-4.476, 2.104, 5.609], [-4.476, -6.314, 5.609], [-4.476, -2.105, 5.609], [-7.428, -2.103, 5.612], [-7.428, -6.312, 5.612], [-7.428, 2.105, 5.612], [-7.428, 6.314, 5.612], [-7.453, -4.209, 5.503], [-1.502, -0.0, 5.503], [-7.453, -0.0, 5.503], [-7.453, 4.208, 5.503], [-4.45, 4.208, 5.5], [-4.45, -0.001, 5.5], [-10.401, -0.001, 5.5], [-4.45, -4.209, 5.5], [-2.976, 4.207, 6.93], [-2.976, -0.001, 6.93], [-8.928, -0.001, 6.93], [-8.928, 4.207, 6.93], [-5.951, -2.105, 7.029], [-5.951, -6.314, 7.029], [-5.951, 2.103, 7.029], [-5.951, 6.312, 7.029], [-7.44, -2.104, 8.488], [-1.488, 2.104, 8.488], [-7.44, 2.104, 8.488], [-1.488, -2.104, 8.488], [-4.464, 6.313, 8.488], [-4.464, 2.104, 8.488], [-4.464, -6.313, 8.488], [-4.464, -2.104, 8.488], [-4.464, 4.208, 8.488], [-4.464, 0.0, 8.488], [-10.416, 0.0, 8.488], [-4.464, -4.208, 8.488], [-7.44, -4.208, 8.488], [-1.488, 0.0, 8.488], [-7.44, 0.0, 8.488], [-7.44, 4.208, 8.488], [-5.959, -4.226, 9.961], [-0.0, 0.006, 9.949], [-5.95, -0.005, 9.954], [-5.943, 4.23, 9.958], [-8.913, -2.104, 9.954], [-2.985, 2.103, 9.969], [-8.864, 2.117, 9.986], [-3.025, -2.111, 9.994], [-10.421, -2.114, 11.484], [-4.415, 2.097, 11.533], [-10.362, 2.108, 11.473], [-4.512, -2.088, 11.745], [-7.479, -2.089, 11.529], [-1.499, 2.124, 11.546], [-7.391, 2.071, 11.725], [-1.52, -2.105, 11.495], [-7.384, -4.183, 11.443], [-1.488, 0.009, 11.384], [-7.354, -0.022, 11.42], [-7.308, 4.193, 11.514], [-4.535, 4.184, 11.44], [-4.544, 0.024, 11.433], [-10.413, 0.005, 11.375], [-4.562, -4.206, 11.479], [-2.995, 4.236, 12.806], [-2.99, -0.074, 12.793], [-8.903, 0.054, 12.788], [-8.921, 4.226, 12.741], [-6.036, -2.162, 13.051], [-5.925, -6.489, 12.748], [-5.857, 2.046, 13.06], [-5.938, 6.597, 12.748], [-13.416, 6.464, 14.694], [-11.157, 4.686, 14.899], [-9.067, 2.759, 14.849], [-12.897, 9.472, 14.77], [-13.705, 3.403, 15.022], [-11.588, 1.65, 14.762], [-9.579, -0.223, 15.132], [-16.238, 2.24, 14.687], [-14.133, 0.538, 15.082], [-12.115, -1.362, 14.739], [-15.908, 5.311, 14.994], [-10.808, 7.62, 14.888], [-14.631, -2.499, 14.786], [-12.516, -4.341, 14.941], [-13.119, 7.951, 17.057], [-11.002, 6.156, 17.055], [-8.873, 4.358, 17.062], [-6.72, 2.542, 17.033], [-13.531, 4.99, 17.081], [-11.381, 3.143, 17.067], [-9.278, 1.37, 17.122], [-16.095, 3.72, 17.074], [-13.957, 1.971, 17.154], [-11.848, 0.146, 17.115], [-9.728, -1.69, 17.162], [-16.534, 0.758, 17.04], [-14.396, -1.076, 17.101], [-12.306, -2.855, 17.053], [-13.327, 6.459, 19.313], [-11.202, 4.655, 19.313], [-9.076, 2.851, 19.313], [-12.902, 9.465, 19.313], [-13.752, 3.453, 19.313], [-11.627, 1.649, 19.313], [-9.501, -0.155, 19.313], [-16.303, 2.25, 19.313], [-14.177, 0.446, 19.313], [-12.052, -1.357, 19.313], [-15.878, 5.256, 19.313], [-10.776, 7.661, 19.313], [-14.602, -2.56, 19.313], [-12.477, -4.363, 19.313], [-13.115, 7.962, 21.548], [-10.989, 6.158, 21.548], [-8.863, 4.354, 21.548], [-6.738, 2.551, 21.548], [-13.54, 4.956, 21.548], [-11.414, 3.152, 21.548], [-9.288, 1.348, 21.548], [-16.09, 3.753, 21.548], [-13.965, 1.95, 21.548], [-11.839, 0.146, 21.548], [-9.714, -1.658, 21.548], [-16.516, 0.747, 21.548], [-14.39, -1.056, 21.548], [-12.264, -2.86, 21.548]]}, "notes_on_the_results": {"known_limit": "There is no Hubbard U, and no spin unless the metal is a magnet, so the oxide's metal ions at the cut face may be poorly described. ", "warnings": ["The ceramic's highest atom, from which the height is taken, is one O that stands 0.28 Å higher than the top of the bare face. It needn't have risen alone."]}, "run_times": ["search of a film's placings with PET-MAD (128 atoms): 67 s on 16 vCPUs (AMD EPYC).", "r²SCAN+rVV10 relaxation of a slab, 5 runs (56 to 128 atoms): 32 to 548 s each on 16 vCPUs (AMD EPYC, Intel Xeon)."]}